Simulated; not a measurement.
{"material": "amorphous Y₀.₉Si₀.₁O₁.₅₅ on monolayer MoS₂", "family": "amorphous insulators on monolayer channels", "design": {"channel": "MoS2", "host": "Y", "guest": "Si", "share": 0.1, "nitrogen": 0}, "what": "one periodic stack of amorphous Y₀.₉Si₀.₁O₁.₅₅ and monolayer MoS₂, with two interfaces", "formula": "Mo12Y38H8O69S24Si4", "method": "A stack is periodic, with one perfect trigonal prismatic sheet of 12 formula units between the two faces of a film of the insulator. The film was melted and quenched alone by the learned potential PET-MAD, with every mass set to 25 u, and four hydrogens on each face, which extra anions balance (two H₂O in an oxide). Restraints kept it within 21 Å, the anions apart, and each hydrogen on an anion near its face. That potential, with D3's dispersion, laid the sheet on the film and set the stack's height. Then r²SCAN+rVV10 relaxed its atoms for up to about eight steps at Γ, and r²SCAN at one other k-point lined up the sheet and the film's middle by the potentials at their atoms. The insulator's edges are medians over 6 cells of the glass alone, which PET-MAD quenched and r²SCAN relaxed. They are from PBE0 with 1/ε∞ of exact exchange, in one snapshot of PET-MAD's zero-point and 300 K vibrations. The sheet is cut from the 2H crystal, as r²SCAN+rVV10 relaxes that. Its edges are the free sheet's in HSE06, each moved as spin–orbit coupling moves r²SCAN's. The code is our DFT code, but for the crystal, the spin–orbit shifts and the glass's ε∞, which are VASP's.", "check_against_measurements": {"summary": "This method failed its check, against 20 barriers for holes by photoemission on MoS₂ and WS₂ of one or more layers. A change of insulator was 1.31 eV off (root mean square), where 0.5 was allowed and predicting no change gives 1.28. The values were 1.0 eV off, and the worst, one each of TiO₂ and ZnO, 2.5 eV. Three changes of channel on silica were 0.95 eV off, against 0.57. Six conduction edges by internal photoemission were from 0.4 eV too low to 1.4 eV too high. These figures are from before hydrogen was tethered to the anions in the melt. The channel's gap, which the barrier for electrons subtracts, is unchecked, as are the density, the permittivity and the bonds.", "properties": {}}, "caveats": ["The barriers rest on the dipoles of the film's faces, which the potential and the assumed amount of hydrogen set, and the standard errors leave that out. The potential feels no long-range field, and nothing keeps a film unpolarised. So a stack's barriers are for the film's middle, between faces whose own can differ by 2 eV. An insulator that is grown on a sheet may meet it quite differently, and its screening of the sheet's gap isn't included.", "A stack has a gap if r²SCAN gives it over 0.3 eV at its one k-point. The others are averaged in, and the mean is unsound if they are the majority.", "By our own rule, a cell is partly crystallised if its cations' strongest Bragg peak is over half a perfect crystal's. Glassy ones have 0.15 to 0.4 of it, and some lie between.", "The hybrid's gaps of these glasses can miss those of real films by about 2 eV either way. Silica's is 9.9 eV against a measured 8.9 (Afanas'ev and Stesmans, 2000).", "The quick quench leaves defects in some films, such as molecules of water, or silicon with under four anions."], "this_stack": {"electron_barrier_ev": 4.061, "hole_barrier_ev": -0.129, "r2scan_gap_at_one_k_point_ev": 0.664}, "mean_of_all_stacks": {"electron_barrier_ev": 3.695, "hole_barrier_ev": 0.24, "percent_with_a_gap": 100.0}, "partly_crystallised": false, "strongest_bragg_peak_of_the_cations": 0.253, "closest_pair_across_without_hydrogen": {"atoms": "S–O", "angstrom": 2.86}, "hydrogens_on_no_anion": 0, "oxygens_with_two_or_more_hydrogens": 0, "silicons_with_under_four_anions": 0, "quench_ps": 13.8, "structure_from_learned_potential": {"lattice_angstrom": [[11.0, 0.0, 0.0], [-5.5, 9.526, 0.0], [0.0, 0.0, 23.126]], "sites_fractional": [["Mo", 0.162, 0.6624, 0.0622], ["S", 0.8299, 0.3281, 0.9959], ["S", 0.8304, 0.3319, 0.1303], ["Mo", 0.3305, 0.9962, 0.0624], ["S", 0.9961, 0.663, 0.9943], ["S", 0.994, 0.663, 0.1282], ["Mo", 0.1634, 0.1632, 0.0641], ["S", 0.829, 0.831, 0.9966], ["S", 0.8315, 0.8298, 0.131], ["Mo", 0.3279, 0.4951, 0.0641], ["S", 0.9968, 0.1646, 0.9979], ["S", 0.9969, 0.1639, 0.1318], ["Mo", 0.4959, 0.8313, 0.0643], ["S", 0.1621, 0.4945, 0.9963], ["S", 0.1619, 0.4976, 0.1309], ["Mo", 0.496, 0.329, 0.0635], ["S", 0.1636, 0.998, 0.9953], ["S", 0.1648, 0.9956, 0.1292], ["Mo", 0.6639, 0.663, 0.0638], ["S", 0.3282, 0.3286, 0.9969], ["S", 0.33, 0.3298, 0.1314], ["Mo", 0.8294, 0.9971, 0.0646], ["S", 0.4954, 0.6642, 0.998], ["S", 0.4959, 0.6631, 0.1311], ["Mo", 0.6637, 0.1637, 0.0637], ["S", 0.3308, 0.8295, 0.9954], ["S", 0.3269, 0.8289, 0.1301], ["Mo", 0.8297, 0.4954, 0.0619], ["S", 0.4975, 0.1645, 0.9963], ["S", 0.4957, 0.1623, 0.1305], ["Mo", 0.9965, 0.8299, 0.0621], ["S", 0.663, 0.4965, 0.9965], ["S", 0.6639, 0.4943, 0.1294], ["Mo", 0.9958, 0.3303, 0.0641], ["S", 0.663, 0.9963, 0.9969], ["S", 0.6624, 0.9977, 0.1318], ["O", 0.5041, 0.3959, 0.7661], ["Si", 0.1779, 0.1195, 0.7768], ["Y", 0.9846, 0.4542, 0.2807], ["O", 0.8499, 0.0578, 0.4319], ["O", 0.1763, 0.7212, 0.6084], ["O", 0.0757, 0.9798, 0.2458], ["O", 0.3333, 0.789, 0.8511], ["Y", 0.1395, 0.6328, 0.8139], ["Y", 0.9884, 0.788, 0.7154], ["O", 0.1874, 0.1222, 0.3522], ["O", 0.4833, 0.1849, 0.295], ["O", 0.6698, 0.7245, 0.434], ["O", 0.4935, 0.8369, 0.6376], ["O", 0.8535, 0.4673, 0.6631], ["O", 0.8889, 0.2281, 0.6554], ["O", 0.9115, 0.7169, 0.6235], ["O", 0.9644, 0.3556, 0.4891], ["O", 0.2267, 0.4965, 0.8456], ["Y", 0.2803, 0.6889, 0.6762], ["Y", 0.1314, 0.5702, 0.4622], ["O", 0.6787, 0.1726, 0.5107], ["Y", 0.5062, 0.2058, 0.5396], ["O", 0.6568, 0.5275, 0.6432], ["O", 0.1593, 0.086, 0.4742], ["O", 0.506, 0.7051, 0.3126], ["O", 0.4871, 0.4901, 0.8849], ["Si", 0.8794, 0.5251, 0.3869], ["Y", 0.3171, 0.4404, 0.7516], ["Y", 0.6334, 0.7235, 0.6544], ["Y", 0.3061, 0.4905, 0.3444], ["O", 0.2099, 0.8831, 0.3666], ["Si", 0.8167, 0.4454, 0.8209], ["O", 0.2101, 0.7977, 0.7407], ["Y", 0.4485, 0.6129, 0.4665], ["O", 0.4286, 0.2776, 0.6227], ["O", 0.9502, 0.1999, 0.7756], ["O", 0.7214, 0.4004, 0.4035], ["O", 0.4037, 0.915, 0.2599], ["Y", 0.9176, 0.7641, 0.2684], ["O", 0.8637, 0.5803, 0.3241], ["Y", 0.7372, 0.6024, 0.4887], ["O", 0.7413, 0.3339, 0.7682], ["Y", 0.7476, 0.9018, 0.5079], ["O", 0.4561, 0.4204, 0.3544], ["Y", 0.2704, 0.0139, 0.2919], ["O", 0.4886, 0.4142, 0.5009], ["O", 0.6849, 0.7914, 0.8586], ["Si", 0.8072, 0.5521, 0.6189], ["Y", 0.04, 0.2815, 0.8575], ["O", 0.769, 0.3167, 0.2744], ["O", 0.5231, 0.8534, 0.4819], ["O", 0.3935, 0.5514, 0.6665], ["Y", 0.6259, 0.0908, 0.2788], ["Y", 0.8084, 0.9611, 0.7792], ["O", 0.6194, 0.9733, 0.7648], ["O", 0.9117, 0.8234, 0.5048], ["O", 0.4848, 0.6367, 0.7836], ["O", 0.6181, 0.6912, 0.5563], ["O", 0.9125, 0.6064, 0.7927], ["Y", 0.0216, 0.1129, 0.2972], ["O", 0.6044, 0.0269, 0.3699], ["O", 0.2138, 0.2423, 0.8261], ["Y", 0.6454, 0.043, 0.6729], ["O", 0.0877, 0.9618, 0.6447], ["Y", 0.0646, 0.2163, 0.4931], ["O", 0.2077, 0.2033, 0.7147], ["Y", 0.3912, 0.9115, 0.4169], ["O", 0.7958, 0.0355, 0.2883], ["Y", 0.9335, 0.3592, 0.7256], ["O", 0.9086, 0.0509, 0.8746], ["O", 0.1162, 0.3578, 0.2898], ["O", 0.2984, 0.589, 0.5316], ["O", 0.3378, 0.005, 0.5768], ["O", 0.6864, 0.6053, 0.2528], ["O", 0.3152, 0.6579, 0.4035], ["O", 0.9838, 0.4609, 0.3771], ["O", 0.7749, 0.7432, 0.7376], ["O", 0.9043, 0.8773, 0.3432], ["O", 0.6958, 0.4428, 0.8606], ["Y", 0.6056, 0.3308, 0.6915], ["O", 0.8871, 0.0889, 0.557], ["Y", 0.8434, 0.2981, 0.5722], ["Y", 0.3462, 0.2478, 0.4211], ["O", 0.9404, 0.6412, 0.4368], ["Y", 0.38, 0.4331, 0.5863], ["O", 0.2132, 0.7975, 0.4879], ["O", 0.5196, 0.1267, 0.8641], ["O", 0.3027, 0.0863, 0.7926], ["O", 0.4407, 0.1215, 0.449], ["O", 0.7875, 0.9485, 0.6757], ["O", 0.2411, 0.3882, 0.4331], ["Y", 0.0018, 0.1123, 0.6384], ["O", 0.7969, 0.488, 0.5544], ["Y", 0.427, 0.9708, 0.7916], ["Y", 0.7066, 0.8852, 0.3634], ["Y", 0.7624, 0.2077, 0.4289], ["O", 0.485, 0.0963, 0.7105], ["O", 0.1641, 0.276, 0.58], ["Y", 0.6626, 0.6042, 0.8064], ["Y", 0.052, 0.9041, 0.4177], ["O", 0.0298, 0.974, 0.7727], ["O", 0.1529, 0.5141, 0.7358], ["Y", 0.0953, 0.8502, 0.5615], ["Y", 0.4343, 0.6696, 0.8687], ["Y", 0.3774, 0.8208, 0.5534], ["O", 0.9405, 0.4201, 0.8469], ["Y", 0.3086, 0.0785, 0.6614], ["O", 0.0774, 0.6847, 0.2523], ["O", 0.6418, 0.2133, 0.6187], ["Y", 0.6228, 0.4034, 0.3106], ["Y", 0.4509, 0.2799, 0.8469], ["H", 0.3923, 0.8236, 0.2677], ["H", 0.5554, 0.6757, 0.2865], ["H", 0.6374, 0.6004, 0.2177], ["H", 0.1579, 0.7311, 0.2274], ["H", 0.5497, 0.5074, 0.9171], ["H", 0.7468, 0.8533, 0.8881], ["H", 0.9509, 0.0057, 0.8952], ["H", 0.6077, 0.1505, 0.8817]]}, "structure_after_r2scan": {"lattice_angstrom": [[11.0, 0.0, 0.0], [-5.5, 9.526, 0.0], [0.0, 0.0, 23.126]], "sites_fractional": [["Mo", 0.1399, 0.7229, 0.0626], ["S", 0.8068, 0.389, 0.9945], ["S", 0.806, 0.3889, 0.1304], ["Mo", 0.3055, 0.0552, 0.0612], ["S", 0.9734, 0.7222, 0.9946], ["S", 0.9727, 0.7236, 0.13], ["Mo", 0.1391, 0.2219, 0.0614], ["S", 0.8052, 0.8886, 0.9955], ["S", 0.8072, 0.8888, 0.1308], ["Mo", 0.3053, 0.5544, 0.062], ["S", 0.9713, 0.2227, 0.9947], ["S", 0.9732, 0.2219, 0.1301], ["Mo", 0.4715, 0.8891, 0.0626], ["S", 0.1387, 0.5556, 0.9947], ["S", 0.1401, 0.555, 0.1297], ["Mo", 0.4709, 0.3877, 0.0614], ["S", 0.1389, 0.0549, 0.9934], ["S", 0.1403, 0.0566, 0.1286], ["Mo", 0.6399, 0.7231, 0.0629], ["S", 0.3042, 0.388, 0.994], ["S", 0.3052, 0.3876, 0.1296], ["Mo", 0.8058, 0.0549, 0.0628], ["S", 0.4732, 0.7225, 0.9952], ["S", 0.4716, 0.7216, 0.1302], ["Mo", 0.6398, 0.223, 0.0621], ["S", 0.3057, 0.888, 0.9942], ["S", 0.3051, 0.89, 0.1298], ["Mo", 0.8074, 0.5551, 0.0625], ["S", 0.473, 0.2229, 0.9936], ["S", 0.4716, 0.2219, 0.1293], ["Mo", 0.9728, 0.8895, 0.062], ["S", 0.6425, 0.5573, 0.9963], ["S", 0.6373, 0.553, 0.1282], ["Mo", 0.9723, 0.389, 0.0626], ["S", 0.6394, 0.0553, 0.9952], ["S", 0.6387, 0.0559, 0.1303], ["O", 0.5071, 0.3772, 0.7654], ["Si", 0.1802, 0.0999, 0.7766], ["Y", 0.9964, 0.4363, 0.2841], ["O", 0.8586, 0.0413, 0.4316], ["O", 0.1816, 0.7072, 0.6098], ["O", 0.0914, 0.9626, 0.246], ["O", 0.3345, 0.7695, 0.8534], ["Y", 0.1425, 0.6134, 0.8145], ["Y", 0.9933, 0.7675, 0.7138], ["O", 0.2021, 0.1062, 0.3527], ["O", 0.4991, 0.173, 0.2886], ["O", 0.6769, 0.7072, 0.4338], ["O", 0.4983, 0.8198, 0.6376], ["O", 0.857, 0.4548, 0.6659], ["O", 0.894, 0.2112, 0.6561], ["O", 0.9119, 0.699, 0.6218], ["O", 0.9713, 0.3365, 0.4905], ["O", 0.2308, 0.4778, 0.8459], ["Y", 0.2856, 0.6692, 0.6762], ["Y", 0.1395, 0.5511, 0.4644], ["O", 0.6844, 0.1519, 0.5111], ["Y", 0.514, 0.1887, 0.5401], ["O", 0.6566, 0.5073, 0.6419], ["O", 0.1685, 0.0711, 0.4745], ["O", 0.5145, 0.6877, 0.3136], ["O", 0.484, 0.4678, 0.8842], ["Si", 0.8871, 0.5031, 0.3898], ["Y", 0.3199, 0.4207, 0.7501], ["Y", 0.6381, 0.7061, 0.6537], ["Y", 0.3164, 0.4729, 0.346], ["O", 0.216, 0.8595, 0.3635], ["Si", 0.8199, 0.4274, 0.823], ["O", 0.2157, 0.7778, 0.7417], ["Y", 0.4576, 0.6001, 0.4682], ["O", 0.4335, 0.2579, 0.6231], ["O", 0.9505, 0.1806, 0.7761], ["O", 0.7269, 0.3799, 0.4041], ["O", 0.4131, 0.8953, 0.2576], ["Y", 0.9383, 0.7475, 0.2732], ["O", 0.8778, 0.5601, 0.3263], ["Y", 0.7439, 0.586, 0.4899], ["O", 0.7439, 0.3156, 0.7703], ["Y", 0.7564, 0.8863, 0.5078], ["O", 0.4658, 0.401, 0.3536], ["Y", 0.2866, 0.0046, 0.2931], ["O", 0.4973, 0.3963, 0.5015], ["O", 0.6941, 0.7724, 0.8583], ["Si", 0.8086, 0.5334, 0.6191], ["Y", 0.0431, 0.2629, 0.8567], ["O", 0.7833, 0.2976, 0.274], ["O", 0.5305, 0.8374, 0.4822], ["O", 0.3979, 0.533, 0.6659], ["Y", 0.6383, 0.0728, 0.2788], ["Y", 0.8107, 0.9415, 0.7776], ["O", 0.6205, 0.9532, 0.7666], ["O", 0.9201, 0.8083, 0.5039], ["O", 0.49, 0.62, 0.7811], ["O", 0.6268, 0.6755, 0.5557], ["O", 0.9165, 0.5868, 0.7939], ["Y", 0.0325, 0.0944, 0.2997], ["O", 0.6131, 0.0085, 0.3693], ["O", 0.2155, 0.2223, 0.8261], ["Y", 0.648, 0.0249, 0.6738], ["O", 0.0908, 0.9422, 0.6453], ["Y", 0.0719, 0.199, 0.4939], ["O", 0.2104, 0.1843, 0.7147], ["Y", 0.3986, 0.8905, 0.4166], ["O", 0.8064, 0.0159, 0.2873], ["Y", 0.9361, 0.3421, 0.7257], ["O", 0.9225, 0.0316, 0.8794], ["O", 0.1264, 0.3379, 0.2918], ["O", 0.3055, 0.5759, 0.5329], ["O", 0.3435, 0.9881, 0.5765], ["O", 0.7086, 0.5935, 0.2554], ["O", 0.3219, 0.6405, 0.4044], ["O", 0.9879, 0.4344, 0.3806], ["O", 0.7799, 0.7229, 0.7356], ["O", 0.9193, 0.8638, 0.345], ["O", 0.6981, 0.4269, 0.8622], ["Y", 0.6091, 0.3125, 0.692], ["O", 0.8933, 0.0718, 0.5578], ["Y", 0.8483, 0.2774, 0.5722], ["Y", 0.3573, 0.2343, 0.4234], ["O", 0.9478, 0.6198, 0.4394], ["Y", 0.3875, 0.414, 0.5865], ["O", 0.2193, 0.7817, 0.4873], ["O", 0.5178, 0.1061, 0.8667], ["O", 0.305, 0.0669, 0.7929], ["O", 0.4471, 0.1021, 0.4484], ["O", 0.7912, 0.9323, 0.6776], ["O", 0.2518, 0.3736, 0.4348], ["Y", 0.0072, 0.0952, 0.6392], ["O", 0.7993, 0.4661, 0.5553], ["Y", 0.4273, 0.9509, 0.7919], ["Y", 0.718, 0.8683, 0.3641], ["Y", 0.7697, 0.1891, 0.4293], ["O", 0.488, 0.0782, 0.7114], ["O", 0.1705, 0.2583, 0.5808], ["Y", 0.6673, 0.5858, 0.8039], ["Y", 0.0664, 0.8872, 0.4192], ["O", 0.0322, 0.954, 0.773], ["O", 0.1563, 0.4942, 0.7361], ["Y", 0.1002, 0.8325, 0.5616], ["Y", 0.4404, 0.6528, 0.8654], ["Y", 0.3838, 0.807, 0.5536], ["O", 0.942, 0.4013, 0.8507], ["Y", 0.3125, 0.0589, 0.661], ["O", 0.083, 0.6567, 0.2468], ["O", 0.647, 0.195, 0.6198], ["Y", 0.635, 0.3873, 0.3115], ["Y", 0.4531, 0.2611, 0.8455], ["H", 0.4095, 0.8088, 0.269], ["H", 0.5663, 0.6555, 0.2904], ["H", 0.6524, 0.5979, 0.2245], ["H", 0.1796, 0.7166, 0.2353], ["H", 0.5603, 0.4906, 0.9109], ["H", 0.7622, 0.8415, 0.8848], ["H", 0.9847, 0.9938, 0.8832], ["H", 0.6102, 0.132, 0.8802]]}, "definitions": "The barrier for holes is the channel's valence edge less the insulator's, and that for electrons is the insulator's conduction edge less the channel's. By our own rule, the glass's valence edge passes over one filled level for every 20 anions, which in oxides usually puts it 0.2 to 0.7 eV under the highest, and with nitrogen can put it further. Its conduction edge passes over up to as many empty levels that are spread over fewer than ten atoms.", "run_times": ["r²SCAN and HSE06 on the channel in our DFT code, 2 runs (3 to 12 atoms): 8 to 30 s each on 16 vCPUs (AMD EPYC, Intel Xeon).", "melt, quench and vibrations of the glass with PET-MAD, 6 runs (102 atoms): 940 to 2,115 s each on 4 vCPUs (AMD EPYC, Intel Xeon).", "r²SCAN relaxation of the glass in our DFT code, 6 runs (102 atoms): 167 to 469 s each on 16 vCPUs (AMD EPYC, Intel Xeon).", "levels of the glass in our DFT code, once with HSE06 and twice with dielectric-dependent PBE0, 6 runs (102 atoms): 212 to 444 s each on 16 vCPUs (AMD EPYC, Intel Xeon).", "melt and quench of the film with PET-MAD, 16 runs (119 atoms): 603 to 2,166 s each on 4 vCPUs (AMD EPYC, Intel Xeon).", "relaxation of the sheet on the film with PET-MAD and D3, 16 runs (155 atoms): 311 to 675 s each on 4 vCPUs (AMD EPYC).", "r²SCAN+rVV10 relaxation of the stack in our DFT code, 16 runs (155 atoms): 56 to 250 s each on 16 vCPUs (AMD EPYC, Intel Xeon)."]}